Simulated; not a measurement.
{"formula": "Ca3MgO4", "space_group": "P4/mmm", "property": "effective masses", "method": {"name": "r²SCAN without spin–orbit coupling or phonons, as the bare bands' conductivity masses, averaged over each edge's carriers at 300 K", "program": "The DFT code and BoltzTraP2 26.3.1", "known_error": "In our tests against HSE06 with spin–orbit coupling, r²SCAN's mean masses were 8% off for the electrons of 12 semiconductors and 13% off for the holes of nine, which were mostly too light."}, "notes": ["A carrier's mass is the harmonic mean over directions.", "The distance to the next band is the least at one k-point, among the states within 0.1 eV of the edge.", "The remaining notes are on the crystal's structure and ground state.", "The gap in r²SCAN is typically 20 to 30% too narrow, by our tests."], "values": {"electron_mass_mₑ": 0.67, "electron_masses_by_direction_mₑ": {"in the ab plane": 0.45, "along c": 12}, "electron_density_of_states_mass_mₑ": 1.1, "effective_density_of_conduction_states_at_300_K_per_cm3": 2.8e+19, "conduction_bottom_at": "Γ", "distance_to_the_next_conduction_band_eV": 0.35, "hole_mass_mₑ": 1.6, "hole_masses_by_direction_mₑ": {"in the ab plane": 1.3, "along c": 3.0}, "hole_density_of_states_mass_mₑ": 3.2, "effective_density_of_valence_states_at_300_K_per_cm3": 1.4e+20, "valence_top_at": "Γ", "distance_to_the_next_valence_band_eV": 0.0}, "structure": {"cell": {"a": 3.323, "c": 9.293}, "sites": [["Ca", "1a", 0, 0, 0], ["Ca", "2h", 0.5, 0.5, 0.2602], ["Mg", "1b", 0, 0, 0.5], ["O", "1c", 0.5, 0.5, 0], ["O", "1d", 0.5, 0.5, 0.5], ["O", "2g", 0, 0, 0.2668]], "relaxed_in": "r²SCAN", "starting_structure": "a calculated one from the Alexandria database"}, "ground_state": {"method": "r²SCAN", "program": "dft", "energy_above_hull_meV_per_atom": 90, "magnetic_order": "none"}, "notes_on_the_results": {"notes": ["Two bands meet at the valence top."]}, "run_times": {"this_property": ["r²SCAN single point with band energies, 4 runs (8 atoms, 100 k-points): from 7 s (bands at 60 k-points) to 8 s (bands at 69 k-points) on 4 vCPUs (AMD EPYC), summing to 30 s.", "r²SCAN single point with band energies, 2 runs (8 atoms, 100 k-points, bands at 320 k-points): 7 s each on 16 vCPUs (AMD EPYC).", "BoltzTraP2, band interpolation and Boltzmann transport (8 atoms, 9 bands, 468 irreducible k-points): 38 s on 4 vCPUs (AMD EPYC).", "Together these used 8.3 vCPU-minutes."]}}